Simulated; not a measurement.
{"formula": "C14H19NO5", "space_group": "P-1", "property": "relaxed structure and formation energy", "method": {"name": "r²SCAN+rVV10", "program": "dft", "known_error": "On molecular and organic crystals with hydrogen in our tests, none with a Hubbard U, it put 14 formation energies 0.1 eV per atom below their measured enthalpies, and made volumes 5% too small, on average. Its competing phases and elements may have used any of our builds. Put on one zero, their energies agreed within 0.13 meV per atom in nine of ten, but about one magnetic run in fifty ended in another state."}, "notes": ["The hull is built from a list of measured and predicted phases of these elements, in the same method. Most of those were relaxed by a learned potential and then loosely by DFT, which in a few left the potential's cell as it was.", "The formation energy leaves out zero-point energy, which matters with so much hydrogen.", "The cohesive energy is relative to free atoms, and not to free molecules.", "An organic compound can lie far above the hull and still keep, since its bonds change only over high barriers.", "The groups are judged by their atoms' distances, and leave out bonds to metals.", "A label such as C1 counts that element's sites, in the structure's order.", "The formation energy is relative to graphite, H₂ molecules, O₂ molecules and N₂ molecules.", "Our list of phases has no other structure of this formula, so none was compared.", "In a crystal of molecules, the gap in r²SCAN+rVV10 was typically 35 to 45% narrower than by G₀W₀ in our tests."], "structure": {"cell": {"a": 8.851, "b": 9.296, "c": 9.58, "alpha": 101.27, "beta": 115.57, "gamma": 95.64}, "sites": [["C", "2i", 0.0206, 0.3147, 0.2514], ["C", "2i", 0.0809, 0.9092, 0.1575], ["C", "2i", 0.1178, 0.7521, 0.1412], ["C", "2i", 0.1852, 0.1836, 0.6078], ["C", "2i", 0.194, 0.4533, 0.6133], ["C", "2i", 0.2044, 0.3029, 0.5258], ["C", "2i", 0.2166, 0.7236, 0.042], ["C", "2i", 0.2643, 0.879, 0.9227], ["C", "2i", 0.2662, 0.5798, 0.0387], ["C", "2i", 0.3125, 0.4635, 0.0541], ["C", "2i", 0.3667, 0.3095, 0.5078], ["C", "2i", 0.358, 0.3212, 0.0753], ["C", "2i", 0.3646, 0.86, 0.0914], ["C", "2i", 0.3772, 0.9877, 0.2229], ["H", "2i", -0.0047, 0.6715, 0.0784], ["H", "2i", 0.0322, 0.0886, 0.9507], ["H", "2i", 0.0529, 0.9363, 0.2591], ["H", "2i", 0.0619, 0.173, 0.6091], ["H", "2i", 0.074, 0.445, 0.6205], ["H", "2i", 0.2069, 0.5416, 0.5567], ["H", "2i", 0.1948, 0.0747, 0.5482], ["H", "2i", 0.1964, 0.6265, 0.2873], ["H", "2i", 0.2864, 0.2161, 0.7313], ["H", "2i", 0.2979, 0.4827, 0.7357], ["H", "2i", 0.2862, 0.2309, 0.9649], ["H", "2i", 0.328, 0.2907, 0.1665], ["H", "2i", 0.3655, 0.2018, 0.4373], ["H", "2i", 0.3826, 0.3966, 0.4512], ["H", "2i", 0.4258, 0.9569, 0.337], ["H", "2i", 0.4643, 0.087, 0.2364], ["H", "2i", 0.4759, 0.334, 0.6271], ["H", "2i", 0.4882, 0.832, 0.1151], ["H", "2i", 0.4941, 0.3254, 0.1131], ["O", "2i", 0.0492, 0.2471, 0.3661], ["O", "2i", 0.1083, 0.4248, 0.2528], ["O", "2i", 0.2144, 0.0262, 0.1796], ["O", "2i", 0.2159, 0.7331, 0.296], ["O", "2i", 0.2832, 0.9629, 0.8481], ["N", "2i", 0.1332, 0.7578, 0.8832]], "relaxed_in": "r²SCAN+rVV10", "before_relaxation": {"source": "a measured one from the Crystallography Open Database", "space_group": "P-1", "cell": {"a": 9.146, "b": 9.439, "c": 9.693, "alpha": 99.62, "beta": 116.18, "gamma": 97.61}, "sites": [["C", "2i", 0.0164, 0.3131, 0.2481], ["C", "2i", 0.0858, 0.9012, 0.1558], ["C", "2i", 0.1226, 0.7483, 0.1385], ["C", "2i", 0.1903, 0.1761, 0.5964], ["C", "2i", 0.1921, 0.4423, 0.6052], ["C", "2i", 0.2017, 0.2997, 0.5177], ["C", "2i", 0.218, 0.7278, 0.0423], ["C", "2i", 0.2617, 0.8855, 0.9238], ["C", "2i", 0.2667, 0.5867, 0.0387], ["C", "2i", 0.3107, 0.4737, 0.0498], ["C", "2i", 0.3563, 0.3152, 0.4965], ["C", "2i", 0.359, 0.3336, 0.0645], ["C", "2i", 0.3618, 0.8661, 0.0914], ["C", "2i", 0.3743, 0.9892, 0.2205], ["H", "2i", 0.0146, 0.672, 0.0827], ["H", "2i", 0.019, 0.0964, 0.943], ["H", "2i", 0.068, 0.922, 0.248], ["H", "2i", 0.082, 0.17, 0.599], ["H", "2i", 0.086, 0.426, 0.609], ["H", "2i", 0.2, 0.523, 0.547], ["H", "2i", 0.201, 0.086, 0.539], ["H", "2i", 0.203, 0.635, 0.287], ["H", "2i", 0.277, 0.214, 0.7], ["H", "2i", 0.287, 0.471, 0.712], ["H", "2i", 0.294, 0.266, 0.968], ["H", "2i", 0.34, 0.307, 0.145], ["H", "2i", 0.351, 0.234, 0.428], ["H", "2i", 0.369, 0.401, 0.45], ["H", "2i", 0.416, 0.9617, 0.321], ["H", "2i", 0.45, 0.0813, 0.229], ["H", "2i", 0.456, 0.334, 0.603], ["H", "2i", 0.469, 0.8475, 0.112], ["H", "2i", 0.473, 0.342, 0.084], ["O", "2i", 0.0474, 0.2438, 0.3613], ["O", "2i", 0.0986, 0.4238, 0.2489], ["O", "2i", 0.2136, 0.021, 0.1756], ["O", "2i", 0.2221, 0.7293, 0.2925], ["O", "2i", 0.2777, 0.9706, 0.8502], ["N", "2i", 0.1351, 0.7618, 0.885]]}}, "values": {"formation_energy_eV_per_atom": -0.262, "energy_above_hull_meV_per_atom": 237, "cohesive_energy_eV_per_atom": 4.66, "band_gap_eV": 4.37, "gap_is_direct": false, "least_direct_gap_eV": 4.39, "density_g_per_cm3": 1.37, "volume_Å3_per_atom": 8.75, "magnetic_order": "none", "covalent_groups_of_non_metals_per_formula_unit": {"C14H19NO5": 1}, "dimensions_of_bonding": 0, "is_polar": false, "nearest_neighbours_Å": {"H–O": 0.97, "C–H": 1.09, "C–O": 1.2, "C–C": 1.21, "C–N": 1.39}, "neighbours": {"C1": "2 O at 1.22 and 1.31 Å and 1 N at 1.39 Å", "C2 and C14": "2 H at 1.09 to 1.10 Å (108 to 109° apart), 1 O at 1.42 to 1.44 Å and 1 C at 1.51 to 1.52 Å (O–C–C 110 to 116°)", "C3": "1 H at 1.10 Å, 1 O at 1.42 Å and 2 C at 1.52 and 1.55 Å", "C4, C5, C11 and C12": "3 H at 1.09 Å and 1 C at 1.45 to 1.52 Å", "C6": "1 O at 1.49 Å and 3 C at 1.52 Å", "C7": "3 C (1 at 1.45, 1 at 1.55 and 1 at 1.57 Å) and 1 N at 1.49 Å", "C8": "1 O at 1.20 Å, 1 N at 1.40 Å and 1 C at 1.53 Å", "C9 and C10": "2 C (1 at 1.21 and 1 at 1.45 Å) (173 to 176° apart)", "C13": "1 H at 1.09 Å and 3 C (1 at 1.51, 1 at 1.53 and 1 at 1.57 Å)", "H1, H2, H3, H4, H5, H6, H7, H9, H10, H11, H12, H13, H14, H15, H16, H17, H18 and H19": "1 C at 1.09 to 1.10 Å", "H8": "1 O at 0.97 Å, facing 1 O at 1.87 Å (O–H···O 167°)", "O1": "2 C at 1.31 and 1.49 Å (122° apart)", "O2 and O5": "1 C at 1.20 to 1.22 Å", "O3": "2 C at 1.42 and 1.44 Å (115° apart)", "O4": "1 H at 0.97 Å and 1 C at 1.42 Å", "N": "3 C (1 at 1.39, 1 at 1.40 and 1 at 1.49 Å)"}, "lowest_mixture_of_other_formulas": [{"formula": "C", "share_of_atoms": 0.321}, {"formula": "H2O", "space_group": "R-3", "share_of_atoms": 0.308, "formation_energy_eV_per_atom": -1.067, "structure_is_from": "the Materials Project"}, {"formula": "CH4", "space_group": "I-43m", "share_of_atoms": 0.192, "formation_energy_eV_per_atom": -0.258, "structure_is_from": "the Materials Project"}, {"formula": "NH3·H2O", "space_group": "Pbca", "share_of_atoms": 0.179, "formation_energy_eV_per_atom": -0.675}], "energy_above_that_mixture_meV_per_atom": 237}, "measured": ["Measured at 100 K: a = 9.146 Å, b = 9.439 Å, c = 9.693 Å, α = 99.62°, β = 116.18° and γ = 97.61° (Diethelm and Carreira, Journal of the American Chemical Society, 2015; COD 4123793). The relaxed volume is 5.2% smaller. In the measured cell, the relaxed fractional coordinates put every atom but H within 0.18 Å of its measured place, and every H within 0.36 Å. A measured place of H is often rough, above all where it was found with X-rays, which hardly see H and put it too near the atom that it is bonded to."], "notes_on_the_results": {"notes": ["DFT reaches this structure both by itself and after a learned potential has taken the relaxation's first steps. No distortion of lower symmetry was looked for, except any that an order of spins or orbitals brings, so the crystal may be unstable against one.", "Its volume ends 5% smaller than in the measured structure from which it began. The calculation leaves out thermal and zero-point expansion.", "The strongest bonds, judged by their lengths, form separate C₁₄H₁₉O₅N groups, and the shortest contact between those is H–O at 1.87 Å. Between atoms other than H it is O–O at 2.82 Å.", "No moments survive from a start with parallel spins.", "The band gap is indirect, from the zone-boundary point k = (0.5, 0, −0.5) to the zone-boundary point k = (0.5, 0.5, −0.5). The least direct gap lies at the zone-boundary point k = (0.5, 0, −0.5). Here k is in the reciprocal axes of the conventional cell."]}, "run_times": {"relaxation_and_ground_state": ["The learned potential PET-MAD, first guess at the structure, which DFT may not use (78 atoms): 74 s on 4 vCPUs (AMD EPYC).", "r²SCAN+rVV10 single point, 2 runs (78 atoms, 18 k-points, spin-polarised): 25 to 41 s each on 16 vCPUs (Intel Xeon).", "r²SCAN+rVV10 relaxation, 5 runs (78 atoms): from 20 s (18 k-points, 2 steps) to 75 s (18 k-points, 17 steps) on 16 vCPUs (Intel Xeon), summing to 3.6 min.", "r²SCAN+rVV10 single point with band energies, 2 runs (78 atoms, 18 k-points): 43 s (bands at 96 k-points) and 55 s (bands at 59 k-points) on 16 vCPUs (Intel Xeon).", "Together these used 1.8 vCPU-hours."]}}